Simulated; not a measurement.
{"formula": "CsHfS3", "space_group": "C2/c", "property": "spin–orbit splittings at the band edges", "method": {"name": "r²SCAN with spin–orbit coupling", "program": "dft", "known_error": "In our tests on 11 semiconductors with no atom heavier than tellurium, r²SCAN's split-off energies were typically 5% under the measured ones (in Carrier and Wei, arXiv:cond-mat/0403409), while its gaps are usually too narrow, and its spin splittings have had only one test against measurement (Sakano et al., arXiv:1205.3005)."}, "notes": ["The bands, and so the gap, were made self-consistent with spin–orbit coupling, with no atom moved.", "The crystal has an inversion, which with time reversal keeps every level twofold, so no band's spins are split.", "Coordinates of k are in the reciprocal axes of the conventional cell.", "The remaining notes are on the crystal's structure and ground state.", "The gap in r²SCAN+rVV10 is typically 20 to 30% too narrow, by our tests."], "structure": {"cell": {"a": 12.811, "b": 14.227, "c": 6.454, "beta": 92.48}, "sites": [["Cs", "8f", 0.1626, 0.0912, 0.3597], ["Hf", "4e", 0, 0.4263, 0.25], ["Hf", "4e", 0, 0.687, 0.25], ["S", "8f", 0.0693, 0.1485, 0.8442], ["S", "8f", 0.1138, 0.4329, 0.9339], ["S", "8f", 0.1134, 0.3185, 0.4413]], "relaxed_in": "r²SCAN+rVV10", "starting_structure": "a calculated one from the Alexandria database"}, "values": {"r²SCAN_gap_without_the_coupling_eV": 1.97, "r²SCAN_gap_with_the_coupling_eV": 1.97, "valence_top_at": "near k = (0.42, 0.08, 0)", "conduction_bottom_at": "near k = (0.56, 0, −0.41)", "valence_spin_splitting_meV": 0, "valence_spin_splitting_coefficient_α_eV_Å": 0, "conduction_spin_splitting_meV": 0, "conduction_spin_splitting_coefficient_α_eV_Å": 0}, "ground_state": {"method": "r²SCAN+rVV10", "program": "dft", "energy_above_hull_meV_per_atom": 19, "magnetic_order": "none"}, "notes_on_the_results": {"notes": ["Without the coupling, neither edge is a threefold level that lies clear of the other bands, so no split-off energy is given."]}, "run_times": {"this_property": ["r²SCAN single point (20 atoms, 16 k-points): 23 s on 4 vCPUs (Intel Xeon).", "r²SCAN single point (20 atoms, 72 k-points): 16 s on 16 vCPUs (Intel Xeon).", "r²SCAN single point with band energies, 2 runs (20 atoms, 16 k-points): 22 s (bands at 69 k-points) and 23 s (bands at 48 k-points) on 16 vCPUs (Intel Xeon).", "r²SCAN single point with band energies, 2 runs (20 atoms, 16 k-points, bands at 10 k-points): 23 to 25 s each on 4 vCPUs (Intel Xeon).", "r²SCAN+SOC single point with band energies (20 atoms, 16 k-points, with a search for the band edges over many further k-points): 37 s on 16 vCPUs (Intel Xeon).", "Together these used 31 vCPU-minutes."]}}